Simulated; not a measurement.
{"formula": "La6Ir3In", "space_group": "P2_1/m", "property": "electric field gradients and quadrupole couplings", "method": {"name": "r²SCAN", "program": "dft", "known_error": "These runs use's own PAW data, which differ from the ground state's."}, "notes": ["The gradients are for atoms at rest. Vzz is the tensor's principal value of largest size. A coupling is the size of eQVzz/h, for the isotope's tabulated quadrupole moment Q (Stone, IAEA, INDC(NDS)-0833, 2021). A site's number counts its element's sites in the structure's order.", "Spin–orbit coupling is left out, which can move the gradients at and beside Ir and In. In our tests it moved some heavy elements' by next to nothing, and Bi's in Bi₂Se₃ by over half."], "caution": "Some of these results are doubtful; see the notes after them.", "structure": {"cell": {"a": 12.146, "b": 4.246, "c": 12.6, "beta": 107.75}, "sites": [["La", "2e", 0.0296, 0.25, 0.3927], ["La", "2e", 0.1068, 0.25, 0.947], ["La", "2e", 0.3525, 0.25, 0.5326], ["La", "2e", 0.5782, 0.25, 0.9166], ["La", "2e", 0.7133, 0.25, 0.2348], ["La", "2e", 0.7947, 0.25, 0.7426], ["Ir", "2e", 0.0424, 0.25, 0.1635], ["Ir", "2e", 0.3413, 0.25, 0.9178], ["Ir", "2e", 0.8195, 0.25, 0.5059], ["In", "2e", 0.4485, 0.25, 0.3022]], "relaxed_in": "r²SCAN", "starting_structure": "a calculated one from the Alexandria database"}, "values": {"sites": {"La1": {"Vzz_1e21_V_per_m2": -5.0, "asymmetry": 0.54, "isotope": "139La", "quadrupole_coupling_size_MHz": 24.9, "highest_NQR_line_MHz": 5.17}, "La2": {"Vzz_1e21_V_per_m2": 4.56, "asymmetry": 0.77, "isotope": "139La", "quadrupole_coupling_size_MHz": 22.7, "highest_NQR_line_MHz": 4.56}, "La3": {"Vzz_1e21_V_per_m2": 7.16, "asymmetry": 0.71, "isotope": "139La", "quadrupole_coupling_size_MHz": 35.7, "highest_NQR_line_MHz": 7.23}, "La4": {"Vzz_1e21_V_per_m2": 10.6, "asymmetry": 0.24, "isotope": "139La", "quadrupole_coupling_size_MHz": 53.0, "highest_NQR_line_MHz": 11.3}, "La5": {"Vzz_1e21_V_per_m2": -5.42, "asymmetry": 0.01, "isotope": "139La", "quadrupole_coupling_size_MHz": 27.0, "highest_NQR_line_MHz": 5.78}, "La6": {"Vzz_1e21_V_per_m2": 7.49, "asymmetry": 0.38, "isotope": "139La", "quadrupole_coupling_size_MHz": 37.3, "highest_NQR_line_MHz": 7.87}, "Ir1": {"Vzz_1e21_V_per_m2": -15.1, "asymmetry": 0.21, "Vzz_axis": "at 77° to its shortest bond (to La)", "isotope": "191Ir", "quadrupole_coupling_size_MHz": 298, "highest_NQR_line_MHz": 150}, "Ir2": {"Vzz_1e21_V_per_m2": -11.7, "asymmetry": 0.92, "Vzz_axis": "at 72° to its shortest bond (to La)", "isotope": "191Ir", "quadrupole_coupling_size_MHz": 231, "highest_NQR_line_MHz": 131}, "Ir3": {"Vzz_1e21_V_per_m2": -28.1, "asymmetry": 0.34, "Vzz_axis": "towards a neighbouring La", "isotope": "191Ir", "quadrupole_coupling_size_MHz": 554, "highest_NQR_line_MHz": 283}, "In": {"Vzz_1e21_V_per_m2": 12.3, "asymmetry": 0.74, "isotope": "115In", "quadrupole_coupling_size_MHz": 230, "highest_NQR_line_MHz": 36.6}}}, "ground_state": {"method": "r²SCAN", "program": "dft", "energy_above_hull_meV_per_atom": 15, "magnetic_order": "none"}, "notes_on_the_results": {"notes": ["By Löwdin's projections in the DFT code, Ir1's d orbitals hold 8.16 electrons, and dxy + dx²−y² − (dxz + dyz)/2 − dz² is −0.05, with z along the axis of Vzz; Ir2's d orbitals hold 8.13 electrons, and dxy + dx²−y² − (dxz + dyz)/2 − dz² is −0.01, with z along the axis of Vzz; Ir3's d orbitals hold 8.12 electrons, and dxy + dx²−y² − (dxz + dyz)/2 − dz² is −0.02, with z along the axis of Vzz. These counts move charge from anions to cations, so they compare only between sites with like neighbours, and to about 0.03 electron. A positive imbalance makes Vzz more positive, but uneven p orbitals, which aren't counted, often outweigh it.", "The gradient at Ir1, Ir2 and Ir3 is less sure than the known error says.", "At La1, La2, La3, La4, La5, La6 and In, a coarser mesh of k-points may change the gradient by up to a quarter, or by 0.04 × 10²¹ V/m² where it is small.", "Where the asymmetry is near 1, Vzz's sign and axis say little."]}, "run_times": {"this_property": ["r²SCAN single point with electric field gradients (20 atoms, 320 k-points): 75 s on 16 vCPUs (Intel Xeon).", "r²SCAN single point with electric field gradients on a coarser k-mesh as a check (20 atoms, 144 k-points): 6.8 min on 4 vCPUs (Intel Xeon).", "r²SCAN single point (20 atoms, 144 k-points): 43 s on 16 vCPUs (AMD EPYC).", "Together these used 59 vCPU-minutes."]}}